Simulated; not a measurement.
{"formula": "PaP2", "space_group": "P4/nmm", "property": "surface energy and work function", "of": {"face": "(1 0 0)", "termination": "half a plane of PaP2, with PaP2 at 1.93 Å beneath it as cut"}, "method": {"name": "r²SCAN on a slab", "program": "dft", "known_error": "In our r²SCAN tests, work functions were 0.2 eV too low on average and up to 0.7 (37 faces of 16 crystals), and five elements' mean surface energies within 21% of measurement; compounds' are untested."}, "notes": ["The slab has no spin, so any moment that Pa would take up at the face is left out.", "The surface stress is rough: in our test on one face of a metal, it went from 0.8 to 1.9 N/m with the mesh and the thickness.", "The cut leaves half of one plane on each side, and a face that ends in a whole plane can have very different values.", "The cut breaks 19.7 Pa–P (2.81 to 2.92 Å) and 6.6 P–P (2.73 Å) bonds per nm², for the two new faces together.", "The slab is bare and stoichiometric. A learned potential (PET-OMat) chose its cut and starting positions, from which r²SCAN relaxed it. A reconstruction may have been missed, and no other thickness was tried.", "The values leave out spin–orbit coupling.", "The remaining notes are on the crystal's structure and ground state.", "A real form can lie above another if it is made at high pressure or temperature. DFT can also misrank two forms, as r²SCAN puts rutile above anatase, and hcp Co above bcc.", "Few compounds of Pa have been made, so a missing competing phase is likelier than usual.", "DFT can miss strong correlation in the 5f bands of protactinium, so the real states at the Fermi level may be quite different."], "structure": {"origin_choice": 2, "cell": {"a": 3.859, "c": 7.883}, "sites": [["Pa", "2c", 0.25, 0.25, 0.278], ["P", "2a", 0.75, 0.25, 0], ["P", "2c", 0.25, 0.25, 0.6385]], "relaxed_in": "r²SCAN", "starting_structure": "a calculated one from the Materials Project", "slab": {"atoms": 48, "thickness_A": 15.4, "surface_cell": {"a": 3.86, "b": 15.77, "gamma": 90.0}}}, "values": {"surface_energy_J_per_m2": 1.41, "work_function_eV": 4.73, "tensile_surface_stress_averaged_over_directions_N_per_m": 0.8, "outer_atoms_move_out_from_slab_middle_A": {"Pa": -0.4, "P": {"least": -0.07, "greatest": 0.09}}}, "ground_state": {"method": "r²SCAN", "program": "dft", "energy_above_hull_meV_per_atom": 6, "magnetic_order": "none"}, "notes_on_the_results": {"notes": ["Another cut of this face gives 1.47 J/m².", "The remaining notes are on the crystal's structure and ground state.", "The crystal lies 6 meV per atom above another structure of this formula, one built by analogy with a form of UP₂, in space group I4mm."]}, "run_times": {"this_property": ["The learned potential PET-OMat, first guess at the structure, which DFT may not use (6 atoms): 9 s on 4 vCPUs (AMD EPYC).", "The learned potential PET-OMat, screening and relaxations of candidate slabs, 3 runs (at most 112 atoms): from 68 s (1 face) to 2.4 min (12 faces) on 16 vCPUs (AMD EPYC), summing to 4.7 min.", "r²SCAN relaxation in a fixed cell, 4 runs (cell with vacuum): from 11 s (12 atoms, 100 k-points, 4 steps) to 93 s (48 atoms, 30 k-points, 8 steps) on 16 vCPUs (AMD EPYC), summing to 3.2 min.", "r²SCAN single point, 4 runs: from 18 s (6 atoms, 1,764 k-points) to 47 s (6 atoms, 1,862 k-points) on 4 vCPUs (AMD EPYC), summing to 2.0 min.", "r²SCAN single point, 4 runs: from 24 s (12 atoms, 952 k-points) to 1.7 min (48 atoms, 56 k-points, cell with vacuum) on 16 vCPUs (AMD EPYC), summing to 3.4 min.", "Together these used 3.1 vCPU-hours.", "These runs were for 4 cuts of its faces together."]}}